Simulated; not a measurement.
{"formula": "Ba3MgPa2O9", "space_group": "P-3m1", "property": "electric field gradients and quadrupole couplings", "method": {"name": "r²SCAN", "program": "dft", "known_error": "In our tests on 74 crystals, 83 quadrupole couplings of various elements lay typically 10% from the measured ones, and within 25% four times in five, though small ones can be far off."}, "notes": ["The gradients are for atoms at rest. Vzz is the tensor's principal value of largest size. A coupling is the size of eQVzz/h, for the isotope's tabulated quadrupole moment Q (Stone, IAEA, INDC(NDS)-0833, 2021). A site's number counts its element's sites in the structure's order. The gradients are calculated with harder PAW data than usual, which can change the gradients at elements other than Pa by about a tenth.", "Spin–orbit coupling is left out, which can move the gradients at and beside Pa. In our tests it moved some heavy elements' by next to nothing, and Bi's in Bi₂Se₃ by over half.", "The remaining notes are on the crystal's structure and ground state.", "Few compounds of Pa have been made, so a missing competing phase is likelier than usual.", "Where empty 5f levels set the gap, that in r²SCAN can be far narrower than a hybrid functional's, and we haven't tested it against measurement.", "With spin–orbit coupling a gap in r²SCAN is usually too narrow, so it needn't be nearer the real one than the gap without."], "values": {"sites": {"Ba1": {"Vzz_1e21_V_per_m2": -3.73, "asymmetry": 0.0, "isotope": "137Ba", "quadrupole_coupling_size_MHz": 21.3, "highest_NQR_line_MHz": 10.6}, "Ba2": {"Vzz_1e21_V_per_m2": 3.3, "asymmetry": 0.0, "isotope": "137Ba", "quadrupole_coupling_size_MHz": 18.9, "highest_NQR_line_MHz": 9.43}, "Mg": {"Vzz_1e21_V_per_m2": 0.02, "asymmetry": 0.0, "isotope": "25Mg", "quadrupole_coupling_size_MHz": 0.096, "highest_NQR_line_MHz": 0.029}, "Pa": {"Vzz_1e21_V_per_m2": -3.46, "asymmetry": 0.0, "Vzz_axis": "along c"}, "O1": {"Vzz_1e21_V_per_m2": -1.38, "asymmetry": 0.18, "isotope": "17O", "quadrupole_coupling_size_MHz": 0.854, "highest_NQR_line_MHz": 0.255}, "O2": {"Vzz_1e21_V_per_m2": -2.15, "asymmetry": 0.07, "isotope": "17O", "quadrupole_coupling_size_MHz": 1.33, "highest_NQR_line_MHz": 0.399}}}, "structure": {"cell": {"a": 6.074, "c": 7.519}, "sites": [["Ba", "1a", 0, 0, 0], ["Ba", "2d", "1/3", "2/3", 0.3501], ["Mg", "1b", 0, 0, 0.5], ["Pa", "2d", "1/3", "2/3", 0.8198], ["O", "3e", 0.5, 0, 0], ["O", "6i", 0.1656, 0.8344, 0.6634]], "relaxed_in": "r²SCAN", "starting_structure": "a calculated one from the Alexandria database"}, "ground_state": {"method": "r²SCAN", "program": "dft", "energy_above_hull_meV_per_atom": 11, "magnetic_order": "none"}, "run_times": {"this_property": ["r²SCAN single point with electric field gradients (15 atoms, 144 k-points, 800 eV cutoff): 85 s on 4 vCPUs (Intel Xeon)."]}}